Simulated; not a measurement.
{"formula": "TaB2", "space_group": "I4_1/amd", "property": "electron–phonon coupling and superconductivity", "method": {"name": "Harmonic phonons and their coupling to the electrons by linear response in r²SCAN, without spin–orbit coupling, and then the isotropic Eliashberg equations, with an assumed μ* of 0.13, the conventional value (arXiv:cond-mat/9604124), which we take at the phonons' root mean square energy", "program": "dft", "known_error": "In our tests on 39 superconductors it gave 0.3 to 5.5 times the measured transition temperature, and typically 1.3 times, on 20 its λ was typically 1.5 times the value inferred from experiment, and a few metals that hardly superconduct, or don't, got transitions of up to 12 K."}, "notes": ["The mesh of phonons stands for a supercell 13 Å wide. The electrons' smearing of 0.4 eV, with which the phonons were calculated, can hide a weak charge-density wave. For the sums over the Fermi surface, the phonons and their coupling were interpolated onto a much denser mesh.", "Spin–orbit coupling is left out, which may matter with Ta.", "Our own script gets the gap at 0 K, which is Δ and not 2Δ, from the isotropic transition by Mitrović's fit, the coherence length from that gap, and the penetration depth from λ and the plasma energy, as means over directions for a crystal without defects."], "caution": "Some of these results are doubtful; see the notes after them.", "structure": {"origin_choice": 2, "cell": {"a": 3.189, "c": 10.739}, "sites": [["Ta", "4a", 0, 0.75, 0.125], ["B", "8e", 0, 0.25, 0.2917]], "relaxed_in": "r²SCAN", "starting_structure": "a calculated one from the Alexandria database"}, "values": {"electron_phonon_coupling_lambda": 0.77, "lambda_by_the_element_that_moves": {"Ta": 0.5, "B": 0.27}, "three_lowest_branches_share_of_lambda_percent": 37, "most_strongly_coupled_share_of_the_zone_that_gives_half_of_lambda_percent": 47, "superconducting_temperature_K": 9.6, "superconducting_temperature_at_other_mu_star_K": {"0.10": 13, "0.16": 7.0}, "superconducting_temperature_anisotropic_K": 9.9, "superconducting_temperature_by_mcmillans_formula_K": 11, "superconducting_temperature_by_allen_and_dynes_formula_K": 12, "superconducting_gap_meV": 1.5, "gap_spread_percent": 25, "london_penetration_depth_nm": 29, "coherence_length_nm": 77, "sommerfeld_coefficient_with_phonon_enhancement_mJ_per_K2_per_mol_of_formula_units": 3.7, "states_of_both_spins_at_fermi_level_per_eV_per_atom": 0.29, "plasma_energy_eV": 8.9, "root_mean_square_fermi_speed_1e6_m_per_s": 0.97, "coupling_weighted_logarithmic_mean_phonon_energy_meV": 28, "coupling_weighted_root_mean_square_phonon_energy_meV": 46, "lambda_times_mean_square_phonon_energy_meV2": 1600, "phonon_energy_below_which_half_of_lambda_lies_meV": 19, "highest_phonon_energy_meV": 97}, "ground_state": {"method": "r²SCAN", "program": "dft", "energy_above_hull_meV_per_atom": 75, "magnetic_order": "none"}, "notes_on_the_results": {"notes": ["The anisotropic transition temperature is from equations that let the gap vary over the Fermi surface, and follow the density of states away from the Fermi level. At a quarter of that temperature, the middle 90% of the states at the Fermi level have gaps of 1.34 to 1.72 meV, a spread of 25% of their mean.", "With an eighth of the points on the mesh for the Fermi surface, λ comes out within 1%, and the transition within 0.1 K. The full mesh's density of states is within 3% of the converged one. The phonons' own mesh wasn't refined. At q = (0.5, 0, 0.5) in the reciprocal axes of the cell that is given, where a distortion would double the primitive cell, the phonons are merely interpolated, so an instability there could be missed.", "The remaining notes are on the crystal's structure and ground state.", "Another structure of this formula, a measured one (COD 1510838) in space group P6/mmm, lies 11 meV per atom below the crystal."]}, "run_times": {"this_property": ["r²SCAN single point, 2 runs (6 atoms): 4 s (147 k-points) and 4 s (1,728 k-points) on 4 vCPUs (AMD EPYC).", "r²SCAN relaxation (6 atoms, 800 k-points, 5 steps): 8 s on 4 vCPUs (AMD EPYC).", "r²SCAN DFPT electron–phonon coupling with its ground state, Boltzmann resistivity and Eliashberg equations (6 atoms, 864 k-points, 32-point q-mesh, 16,384-point fine k- and q-mesh): 77 min on 16 vCPUs (AMD EPYC).", "Together these used 21 vCPU-hours."]}}